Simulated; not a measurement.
{"series": "a molecule that passivates one dangling bond and frees an H atom (at H103, a dangling bond on Ga, backed by three As) in a stack of HfO₂ on GaAs(110), by the molecule", "what_changes": "the molecule", "about": "These values are gathered from the members' own records, and the series may have further members that aren't given here. A pair of members is compared in the methods that have both. The methods disagree on it if two put it in opposite orders, each by more than any stated margin, and it's otherwise too close to tell if one is within that margin. Signs are counted likewise. A percentage is null where the mean size is within the margin. Agreement between methods doesn't show that they're right.", "quantities": [{"quantity": "the reverse barrier, in eV", "methods_and_checks": ["Plane-wave PAW DFT, with waves that fade out about a cutoff of 510 eV and end at 561, the one k-point (¼, ¼, ¼) and 0.01 eV of Gaussian smearing. A learned potential proposed each route, and r²SCAN and HSE06 each relaxed its ends and its elastic band, unless a member's note says otherwise. The other hybrids are single points on HSE06's path, and the other functionals on r²SCAN's. Each member has its own lowest route, so the partner atoms can differ, as well as what the series changes. A route has a start and an end. Each is this route's own local minimum, with the reactants or the products side by side, and their lowest form can lie well under it. A site alone was relaxed once from the clean stack's structure, with no search for lower forms. Against 10 measured activation energies of H₂'s reaction with dangling bonds and of the H's loss, with zero-point terms, HSE06 was 0.35 eV off on average (16% of their size). That missed our marks, but beat predicting no change between like cases. The others' mean misses were: HISS 0.36 eV (17%), r²SCAN 0.39 eV (18%). At the Si and Ge of a channel, its barriers counted from H₂ in the gas were on average 0.33 eV too low (21%), and its energies to free an H atom 0.48 eV too high (18%). Some of the measured barriers count from H₂ dissolved in the oxide, which could move that first error by 0.1 eV (6%) either way. Those are all in Si, SiGe, SiC or SiO₂, and no other material's, passivant's or step's energy was checked. On HfO₂ on GaAs(110): Its faces' As was allowed to bond to the film's metal but not to O, which sets a large dipole. One As atom there is threefold. In HSE06 the film's bands, and probably its defects' levels with them, lie 1.1 eV lower against the channel than on a cation-terminated (001) face, and the barrier for electrons is 1.0 eV in place of 2.1."], "members": [{"member": "H₂", "note": "In HSE06 and r²SCAN the start's H₂ is stretched, so it is bound to the site and not free. In HSE06 and r²SCAN the H that is given off ends bonded to As95 and Hf172, and not as a free atom. In HSE06 the program warned that an end may lie above its minimum, which would make the barrier from it too low. In r²SCAN another route's end, with the products placed otherwise, lies 0.14 eV under this one's, so the barrier from there is that much higher. The two paths differ in whether Hf202–H219 changes, so some of the functionals' spread may come from that.", "HSE06": 0.44, "HISS": 0.48, "LC-ωPBE": 0.53, "r²SCAN": 0.41, "r²SCAN+rVV10": 0.4, "RPBE": 0.37}, {"member": "H₂O", "note": "In HSE06 and r²SCAN the H that is given off ends bonded to Hf179, and not as a free atom. In HSE06 and r²SCAN an atom over 5 Å away moves by over 0.4 Å between the ends, so the energies may include a change in the stack itself. In r²SCAN another route's start, with the reactants placed otherwise, lies 0.07 eV under this one's, so the barrier from there is that much higher.", "HSE06": 1.23, "HISS": 1.26, "LC-ωPBE": 1.06, "r²SCAN": 1.15, "r²SCAN+rVV10": 1.14, "RPBE": 1.08}], "agreement": {"margin": 0.05, "all methods": {"on_each_member's_sign": {"agree": 2, "disagree": 0}, "on_each_pair's_order": {"agree": 1, "disagree": 0}}, "HISS against HSE06": {"on_each_member's_sign": {"agree": 2, "disagree": 0}, "on_each_pair's_order": {"agree": 1, "disagree": 0}, "mean_difference": 0.035, "mean_absolute_difference_as_percent_of_the_mean_size": 4.2, "mean_absolute_difference_in_changes_between_members_as_percent_of_their_mean_size": 1.3}, "LC-ωPBE against HSE06": {"on_each_member's_sign": {"agree": 2, "disagree": 0}, "on_each_pair's_order": {"agree": 1, "disagree": 0}, "mean_difference": -0.04, "mean_absolute_difference_as_percent_of_the_mean_size": 15.6, "mean_absolute_difference_in_changes_between_members_as_percent_of_their_mean_size": 32.9}, "r²SCAN against HSE06": {"on_each_member's_sign": {"agree": 2, "disagree": 0}, "on_each_pair's_order": {"agree": 1, "disagree": 0}, "mean_difference": -0.055, "mean_absolute_difference_as_percent_of_the_mean_size": 6.6, "mean_absolute_difference_in_changes_between_members_as_percent_of_their_mean_size": 6.3}, "r²SCAN+rVV10 against HSE06": {"on_each_member's_sign": {"agree": 2, "disagree": 0}, "on_each_pair's_order": {"agree": 1, "disagree": 0}, "mean_difference": -0.065, "mean_absolute_difference_as_percent_of_the_mean_size": 7.8, "mean_absolute_difference_in_changes_between_members_as_percent_of_their_mean_size": 6.3}, "RPBE against HSE06": {"on_each_member's_sign": {"agree": 2, "disagree": 0}, "on_each_pair's_order": {"agree": 1, "disagree": 0}, "mean_difference": -0.11, "mean_absolute_difference_as_percent_of_the_mean_size": 13.2, "mean_absolute_difference_in_changes_between_members_as_percent_of_their_mean_size": 10.1}}}, {"quantity": "the top's height over the separated reactants, with the site neutral, any molecule in the gas and any carrier at the band edge of GaAs, in eV", "methods_and_checks": ["Plane-wave PAW DFT, with waves that fade out about a cutoff of 510 eV and end at 561, the one k-point (¼, ¼, ¼) and 0.01 eV of Gaussian smearing. A learned potential proposed each route, and r²SCAN and HSE06 each relaxed its ends and its elastic band, unless a member's note says otherwise. The other hybrids are single points on HSE06's path, and the other functionals on r²SCAN's. Each member has its own lowest route, so the partner atoms can differ, as well as what the series changes. A route has a start and an end. Each is this route's own local minimum, with the reactants or the products side by side, and their lowest form can lie well under it. A site alone was relaxed once from the clean stack's structure, with no search for lower forms. Against 10 measured activation energies of H₂'s reaction with dangling bonds and of the H's loss, with zero-point terms, HSE06 was 0.35 eV off on average (16% of their size). That missed our marks, but beat predicting no change between like cases. The others' mean misses were: HISS 0.36 eV (17%), r²SCAN 0.39 eV (18%). At the Si and Ge of a channel, its barriers counted from H₂ in the gas were on average 0.33 eV too low (21%), and its energies to free an H atom 0.48 eV too high (18%). Some of the measured barriers count from H₂ dissolved in the oxide, which could move that first error by 0.1 eV (6%) either way. Those are all in Si, SiGe, SiC or SiO₂, and no other material's, passivant's or step's energy was checked. On HfO₂ on GaAs(110): Its faces' As was allowed to bond to the film's metal but not to O, which sets a large dipole. One As atom there is threefold. In HSE06 the film's bands, and probably its defects' levels with them, lie 1.1 eV lower against the channel than on a cation-terminated (001) face, and the barrier for electrons is 1.0 eV in place of 2.1."], "members": [{"member": "H₂", "note": "In HSE06 and r²SCAN the start's H₂ is stretched, so it is bound to the site and not free. In HSE06 and r²SCAN the H that is given off ends bonded to As95 and Hf172, and not as a free atom. In HSE06 the program warned that an end may lie above its minimum, which would make the barrier from it too low. In r²SCAN another route's end, with the products placed otherwise, lies 0.14 eV under this one's, so the barrier from there is that much higher. The two paths differ in whether Hf202–H219 changes, so some of the functionals' spread may come from that.", "HSE06": 1.17, "HISS": 1.19, "LC-ωPBE": 1.19, "r²SCAN": 1.04, "r²SCAN+rVV10": 0.92, "RPBE": 1.43}, {"member": "H₂O", "note": "In HSE06 and r²SCAN the H that is given off ends bonded to Hf179, and not as a free atom. In HSE06 and r²SCAN an atom over 5 Å away moves by over 0.4 Å between the ends, so the energies may include a change in the stack itself. In r²SCAN another route's start, with the reactants placed otherwise, lies 0.07 eV under this one's, so the barrier from there is that much higher.", "HSE06": 0.96, "HISS": 0.91, "LC-ωPBE": 0.71, "r²SCAN": 0.58, "r²SCAN+rVV10": 0.35, "RPBE": 1.46}], "agreement": {"margin": 0.05, "all methods": {"on_each_member's_sign": {"agree": 2, "disagree": 0}, "on_each_pair's_order": {"agree": 0, "disagree": 0, "too_close_to_tell": 1}}, "HISS against HSE06": {"on_each_member's_sign": {"agree": 2, "disagree": 0}, "on_each_pair's_order": {"agree": 1, "disagree": 0}, "mean_difference": -0.015, "mean_absolute_difference_as_percent_of_the_mean_size": 3.3, "mean_absolute_difference_in_changes_between_members_as_percent_of_their_mean_size": 33.3}, "LC-ωPBE against HSE06": {"on_each_member's_sign": {"agree": 2, "disagree": 0}, "on_each_pair's_order": {"agree": 1, "disagree": 0}, "mean_difference": -0.115, "mean_absolute_difference_as_percent_of_the_mean_size": 12.7, "mean_absolute_difference_in_changes_between_members_as_percent_of_their_mean_size": 128.6}, "r²SCAN against HSE06": {"on_each_member's_sign": {"agree": 2, "disagree": 0}, "on_each_pair's_order": {"agree": 1, "disagree": 0}, "mean_difference": -0.255, "mean_absolute_difference_as_percent_of_the_mean_size": 23.9, "mean_absolute_difference_in_changes_between_members_as_percent_of_their_mean_size": 119.0}, "r²SCAN+rVV10 against HSE06": {"on_each_member's_sign": {"agree": 2, "disagree": 0}, "on_each_pair's_order": {"agree": 1, "disagree": 0}, "mean_difference": -0.43, "mean_absolute_difference_as_percent_of_the_mean_size": 40.4, "mean_absolute_difference_in_changes_between_members_as_percent_of_their_mean_size": 171.4}, "RPBE against HSE06": {"on_each_member's_sign": {"agree": 2, "disagree": 0}, "on_each_pair's_order": {"agree": 0, "disagree": 0, "too_close_to_tell": 1}, "mean_difference": 0.38, "mean_absolute_difference_as_percent_of_the_mean_size": 35.7, "mean_absolute_difference_in_changes_between_members_as_percent_of_their_mean_size": 114.3}}}]}